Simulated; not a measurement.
{"step": "TiCpCl3* + SiCl3* → TiCpCl2* + SiCl4*", "abbreviations": {"Cp": "cyclopentadienyl, C5H5"}, "face": "TiSi(210)", "about": "Part of a network of reactions for the thermal atomic layer deposition of TiSi on itself. The slab was cut from the crystal at rev-vdW-DF2's lattice (a = 6.520, b = 3.632, c = 4.994 Å), and is 8.2 Å thick, with its lowest 56% of atoms held and Si outermost. In rev-vdW-DF2 it had the lowest surface energy of 38 endings of 9 low-index faces that aren't polar, each in its smallest cell, at chemical potentials midway between those of the film's equilibria with its two neighbouring solids. In rev-vdW-DF2's tests of this slab with Cl, CO and an adatom, a finer k-mesh than the energies' moved an energy of adsorption by up to 0.005 eV (0.3%), a wider cell (where the site was the same) by 0.006 eV (0.4%), and more held layers by 0.03 eV (1.6%), where the percentages are of those energies' mean size.", "method": "Plane-wave PAW DFT in our DFT code. rev-vdW-DF2 made the structures and vibrations, from starts that learned potentials proposed, and r²SCAN+rVV10, optB88-vdW and RPBE are single points on those structures. optB88-vdW is close kin to rev-vdW-DF2, so their agreement shows little, and RPBE has no dispersion, so it binds large fragments too weakly. A star marks what is adsorbed. Each fragment is alone in its cell on a clean face, where a film that grows is crowded and rough. Energies are electronic, with no zero-point energy unless they say so. The slab is Ti64Si64, with its lowest 72 atoms held, in a cell of 1.95 nm² by 27.5 Å, with a dipole correction. Its k-mesh is 2×2 shifted for structures and 2×2 shifted for energies, which are extrapolated from a Gaussian smearing of 0.2 eV. Each energy had a search for lower electronic states. rev-vdW-DF2's also tested for a magnet, and the other methods have spin only where it found one. Wavenumbers are with the slab held still, so by the reduced mass the stretch of a bond to one of its atoms is too low, by up to about half where that atom is much the lighter. Reactants and products are each at their lowest found, and apart, from runs that aren't among those timed here. For a metal complex that any cycle doses, a whole silane, H2, O2, O3 and N2O, that is only among the forms in which it lands from the gas. Atoms count as bonded within 1.22 times the sum of their covalent radii plus 0.1 Å, and hollows of different stacking aren't told apart.", "search": "The learned potential PET-MAD began 18 scans and 40 guesses with the bonds half made, and refined the lowest, which it also tried at 24 other places. Another learned potential climbed from 32 copies of the lowest tops. DFT tried 2 of the lowest paths, and a lower one may exist. Moves between sites and conformers are taken to be faster than the step. One calculator jumped between all these structures, which is the likely cause of any warning on its trajectory's energy.", "known_errors": ["Against 15 barriers of small molecules on Ru, Rh, Ir and NiAl, derived from measurements (three are those of functionals that match molecular beams, one of them RPBE), the mean absolute error was 0.41 eV (46% of the mean size) in rev-vdW-DF2, 0.50 (55%) in r²SCAN+rVV10, 0.35 (39%) in optB88-vdW and 0.16 (18%) in RPBE. On average rev-vdW-DF2 put the 7 from the gas 0.56 eV (77%) too low, the 5 splittings on the surface 0.29 eV (31%) too low and the 3 recombinations 0.28 eV (22%) too high. In rev-vdW-DF2, 29 differences between them of over 0.2 eV (0.87 on average) were 58% off, and 86% had the right sign. So rev-vdW-DF2 missed our pass mark (0.2 eV and 25%, with differences under 50% off and 85% right in sign). RPBE met it. Trends between faces are barely tested. No measured case had a halogen, a precursor or a large ligand, or was on Mo or a silicide.", "In all 26 whole reactions that were checked against tabulated enthalpies (of metal halides, carbonyls and RuO₄), all four methods put the way from the gaseous precursor to the film too far uphill, by a mean 1.6 to 1.9 eV a molecule (47% to 57% of the mean size). Their spread doesn't show this error, and how it's shared among the steps is unknown.", "A random 162 steps were searched again on PET-MAD alone, about three times as hard and from another seed. In rev-vdW-DF2 its top was over 0.1 eV lower (about 14% of a typical barrier) in 24, and that much higher in 11. Only 10 of the lower ones were converged saddles that lead to the products, and those were at most 0.5 eV lower.", "As a test of the program alone, VASP made r²SCAN+rVV10 single points on the same structures for 1099 steps of smaller fragments without spin. Its barriers differed from our DFT code's by a mean 0.004 eV (0.6% of their mean size), and by at most 0.03."], "outcome": "The top is a saddle that was converged on DFT's forces, with a negative curvature along its mode. DFT relaxations from its two sides gave the structures before and after it. Those could stop at 0.05 eV/Å, so either may be a shelf and no true minimum.", "top_above_the_reactants_eV": {"rev-vdW-DF2": 1.09, "r²SCAN+rVV10": 1.06, "optB88-vdW": 1.06, "RPBE": 1.04, "range": "0.05 eV, 5% of their mean size (0.03 eV without RPBE)"}, "reaction_energy_eV": {"rev-vdW-DF2": 1.23, "r²SCAN+rVV10": 1.06, "optB88-vdW": 1.28, "RPBE": 0.69, "range": "0.59 eV, 55% of their mean size (0.22 eV without RPBE)", "signs": "agree"}, "rates": {"about": "By transition-state theory, at kT/h over the highest in free energy of the top and the two sides, with no tunnelling, diffusion or count of equivalent paths. Where two fragments meet, a constant is per site, and is to be multiplied by both coverages. The adsorbate's atoms vibrate harmonically on a rigid slab, with imaginary modes and those under 50 cm⁻¹ raised to that, which understates the entropy of what is loosely bound.", "°C": [200, 300, 400], "forward": {"rev-vdW-DF2_zero_point_change_to_the_top_eV": 0.0, "rev-vdW-DF2_prefactor_over_the_top_at_300_°C_per_s": "2.8e+12", "log10_rate_constant_per_s": {"rev-vdW-DF2": [0.1, 2.5, 4.1], "r²SCAN+rVV10": [1.1, 3.1, 4.5], "optB88-vdW": [-0.4, 2.1, 3.8], "RPBE": [1.3, 3.3, 4.6], "range": [1.7, 1.2, 0.8], "range_without_RPBE": [1.5, 1.0, 0.7]}}, "backward": {"rev-vdW-DF2_zero_point_change_to_the_top_eV": -0.01, "rev-vdW-DF2_prefactor_over_the_top_at_300_°C_per_s": "1.3e+12", "log10_rate_constant_per_s": {"rev-vdW-DF2": [13.0, 13.1, 13.1], "r²SCAN+rVV10": [12.1, 12.2, 12.2], "optB88-vdW": [13.0, 13.1, 13.1], "RPBE": [8.5, 9.2, 9.7], "range": [4.5, 3.9, 3.4], "range_without_RPBE": [0.9, 0.9, 0.9]}}}, "in_rev-vdW-DF2": {"apart": {"TiCpCl3*": "Ti to 1 Si; Cl to 1 Ti (×3)", "SiCl3*": "Cl to 1 Ti (×2); Si to 1 Ti", "TiCpCl2*": "Ti to 2 Si and 3 Ti; Cl to 1 Ti (×2)", "SiCl4*": "Cl to 1 Ti"}, "along_the_path": {"before": {"eV_against_the_top_on_the_structures_mesh": -0.05, "parting_Ti1–Cl13_Å": 2.58, "forming_Cl13–Si16_Å": 2.92, "bonded": "Ti to 1 Si; Cl to 1 Ti (×5); Si to 1 Si"}, "top": {"eV_against_the_top_on_the_structures_mesh": 0.0, "parting_Ti1–Cl13_Å": 3.08, "forming_Cl13–Si16_Å": 2.7, "bonded": "Ti to 1 Si and 1 Ti; Cl to 1 Ti (×5); Si to 1 Si"}, "after": {"eV_against_the_top_on_the_structures_mesh": -0.02, "parting_Ti1–Cl13_Å": 3.56, "forming_Cl13–Si16_Å": 2.5, "bonded": "Ti to 1 Si and 1 Ti; Cl to 1 Ti (×5); Si to 1 Si"}}, "at_the_top": {"bonds_to_the_slab_Å": {"Ti1–Si(s)": [2.49], "Ti1–Ti(s)": [3.32], "Cl12–Ti(s)": [2.81], "Cl13–Ti(s)": [2.34], "Cl14–Ti(s)": [2.41], "Cl15–Ti(s)": [2.85], "Si16–Si(s)": [2.36], "Cl18–Ti(s)": [2.5]}, "own_bonds_Å": {"Ti1–C2": 2.38, "Ti1–C4": 2.42, "C2–C4": 1.42, "Ti1–C6": 2.41, "C4–C6": 1.41, "Ti1–C8": 2.37, "C6–C8": 1.42, "Ti1–C10": 2.35, "C2–C10": 1.42, "C8–C10": 1.42, "Ti1–Cl12": 2.31, "Ti1–Cl14": 2.39, "Cl13–Si16": 2.7, "Cl15–Si16": 2.15, "Si16–Cl17": 2.1, "Si16–Cl18": 2.23}, "bader_charge_e": -1.18, "bader_charges_e": {"Ti1": 1.58, "C2": -0.14, "C4": -0.11, "C6": -0.14, "C8": -0.14, "C10": -0.14, "Cl12": -0.64, "Cl13": -0.64, "Cl14": -0.64, "Cl15": -0.74, "Si16": 1.67, "Cl17": -0.71, "Cl18": -0.71}, "work_function_eV": {"clean": 4.58, "with_it": 4.54}, "d_band_centre_of_the_bonded_atoms_when_clean_eV": 1.03, "largest_move_of_a_slab_atom_Å": 0.18, "wavenumbers_cm-1": "49i 37 49 61 62 68 74 76 89 108 109 114 137 145 155 170 176 189 195 222 237 256 269 272 311 321 327 384 421 502 590 593 792 795 822 829 830 891 911 1004 1017 1054 1058 1127 1250 1360 1364 1423 1434 3116 3136 3147 3156 3162", "structure_Å": "Ti1 0.00 0.00 2.27; C2 0.62 0.02 4.57; H3 0.10 0.68 5.25; C4 1.81 0.32 3.85; H5 2.35 1.26 3.89; C6 2.14 -0.79 3.04; H7 2.99 -0.85 2.36; C8 1.17 -1.80 3.27; H9 1.15 -2.78 2.80; C10 0.24 -1.30 4.22; H11 -0.64 -1.83 4.59; Cl12 -2.21 0.64 2.08; Cl13 -1.53 -2.66 2.09; Cl14 0.62 2.30 2.06; Cl15 -2.55 -5.77 2.10; Si16 -3.84 -4.06 2.25; Cl17 -3.96 -3.43 4.24; Cl18 -5.77 -5.17 2.17; Ti(s) 1.13 1.83 -0.26; Si(s) 0.40 -0.70 -0.08; Ti(s) -1.80 0.62 -0.70; Ti(s) -1.34 -2.54 -0.24; Ti(s) -2.50 -5.55 -0.74; Si(s) -3.93 -3.44 -0.03; Ti(s) -5.76 -5.23 -0.33"}}, "notes": ["SiCl4* is taken as it lands from the gas, with no full bond from its Si to the slab. A form with one may be much lower, and may be the one in which it lands on another face.", "Whatever has over nine atoms other than H is in a wider cell than the rest. Each energy is taken against its own cell's clean slab.", "In rev-vdW-DF2, optB88-vdW the top lies below the reactants or the products, so the barrier is only the rise to the higher of those."], "run_times": ["a search for a fragment's poses with the learned potential PET-MAD (142 atoms): 2,064 s on 16 vCPUs (Intel Xeon).", "a search for a step's saddles with the learned potential PET-MAD (146 atoms): 2,643 s on 16 vCPUs (Intel Xeon).", "rev-vdW-DF2 search for a saddle and its ends in our DFT code, with the learned potential PET-MAD choosing the steps, 2 runs (146 atoms): 776 to 1,859 s each on 16 vCPUs (AMD EPYC, Intel Xeon).", "rev-vdW-DF2 relaxation of a slab in our DFT code (128 atoms): 98 s on 16 vCPUs (AMD EPYC).", "rev-vdW-DF2 single point on a slab in our DFT code, with a search for lower electronic states, 3 runs (128 to 146 atoms): 168 to 1,696 s each on 16 vCPUs (AMD EPYC, Intel Xeon).", "r²SCAN+rVV10 single point on a slab in our DFT code, with a search for lower electronic states, 2 runs (128 to 146 atoms): 221 to 363 s each on 16 vCPUs (AMD EPYC, Intel Xeon).", "optB88-vdW single point on a slab in our DFT code, with a search for lower electronic states, 2 runs (128 to 146 atoms): 75 to 154 s each on 16 vCPUs (AMD EPYC, Intel Xeon).", "RPBE single point on a slab in our DFT code, with a search for lower electronic states, 2 runs (128 to 146 atoms): 49 to 67 s each on 16 vCPUs (AMD EPYC).", "searches for saddles and their ends with a learned potential, and not DFT (146 atoms): 34 s on one shared H100.", "rev-vdW-DF2 force constants of an adsorbate by finite differences in our DFT code, 3 runs (146 atoms): 1,383 to 1,922 s each on 16 vCPUs (AMD EPYC)."]}